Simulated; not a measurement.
{"formula": "Ag2MgGeO4", "space_group": "I-4", "property": "point defect", "of": {"defect": "Al on Mg's site"}, "method": {"name": "r²SCAN supercell at one k-point, searched from several starting structures in PBEsol, corrected for its size, and set against HSE06's band edges", "program": "VASP 6.6.1, with our DFT code for the band edges and the permittivity, and pydefect 0.10.1 for the correction", "known_error": "Twenty donors' levels were 0.15 eV from measured ones on average, but the seven deeper than 0.1 eV were 0.4 off and the worst 1.4; formation energies were 0.5 eV off for Schottky and Frenkel pairs, nearly all in halides, and a like calculation of neutral oxygen vacancies was 0.8 eV off."}, "notes": ["Charges from +1 to −1 were calculated, in a supercell of 64 atoms whose images lie 10.1 Å apart. There, at one mean-value k-point, away from Γ, VASP relaxed nine defect structures with PBEsol, and then, with r²SCAN, the best at each charge that the defect held. A relaxation stops, often at its first step in the second functional, once it is predicted to gain under 4 meV more in the first or 8 meV in the second, and that gain is counted. One that runs out of steps may have up to 50 meV left. The size correction (after Kumagai and Oba) uses a static permittivity of 8.4 to 12.4 by axis.", "Only the nearest neighbours are listed, so longer bonds may be left out.", "The remaining notes are on the crystal's structure and ground state.", "r²SCAN puts Cu's and Ag's filled d levels too high, so such a compound's gap is typically 0.8 to 1.5 eV too narrow, and can close."], "caution": "Some of these results are doubtful; see the notes after them.", "structure": {"cell": {"a": 5.054, "c": 8.599}, "sites": [["Ag", "2a", 0, 0, 0], ["Ag", "2c", 0, 0.5, 0.25], ["Mg", "2b", 0, 0, 0.5], ["Ge", "2d", 0, 0.5, 0.75], ["O", "8g", 0.1624, 0.2665, 0.6324]], "relaxed_in": "r²SCAN", "starting_structure": "a calculated one from the Alexandria database"}, "values": {"host_band_gap_eV": 1.98, "stable_charges": [1, 0], "further_charges_may_be_stable": true, "transition_levels": [{"charges": "+1/0", "above_valence_band_eV": 1.93, "below_conduction_band_eV": 0.05, "kind": "shallow donor"}], "formation_energy_with_fermi_level_at_valence_band_top_eV": {"+1": -1.04, "0": 0.89}, "formation_energy_with_fermi_level_in_mid_gap_eV": -0.05, "growth_for_these_energies": {"chemical_potentials_from_elements_at_0_K_eV": {"Al": -8.0, "Mg": -5.88}, "in_equilibrium_with": ["the phases into which the crystal would decompose, in its place", "solid Ag₄GeO₄ (structure by analogy)", "solid Mg₂GeO₄ from the Materials Project", "solid AgAlO₂ from the Materials Project", "solid Ag₅GeO₄ from the Materials Project", "solid MgGeO₃ from the Materials Project"]}}, "ground_state": {"method": "r²SCAN", "program": "our DFT code", "energy_above_hull_meV_per_atom": 42, "magnetic_order": "none"}, "notes_on_the_results": {"notes": ["Aligned by the mean electrostatic potential, HSE06's valence-band top lies 0.87 eV below r²SCAN's, and its conduction-band bottom 0.34 eV above r²SCAN's, whose gap is 0.78 eV with the supercell's settings. Unless it is said below, a deep level stays put while those edges move, so its depth changes by that edge's shift.", "The level (+1/0) is shallow: no deeper state of its electron was found by a search that began in PBEsol, and a hydrogen-like model with a calculated band mass of 0.31 free-electron masses binds it by roughly 0.047 eV.", "At a charge of +1, it has 4 O at 1.77 Å, where Mg had 4 O at 1.95 Å.", "By these energies the crystal can't form from O₂ at 1000 K and 1 bar (−1.10 eV for O), so, of the growths that its competing phases allow, the one that needs the least of that gas is taken, whether or not it is the best. These energies put the crystal 42 meV per atom above its competing phases of other formulas, so it is taken as level with them, which narrows the chemical potentials' range or fixes them.", "At a charge of −1 the extra electrons spread widely from each of the search's usual starting structures that settled in PBEsol, whose conduction band lies too low. So three distorted starting structures were relaxed again at a k-point where that band lies 0.96 eV higher. None gave a settled structure with those electrons localised in the gap. A DX centre isn't ruled out.", "With the Fermi level less than 1.04 eV above the valence-band top its energy is below zero, so it would form until it had pushed the Fermi level back."]}, "run_times": {"this_property": ["Our DFT code, r²SCAN single point (8 atoms, 75 k-points): 3 s on 4 vCPUs (AMD EPYC 9R05).", "Our DFT code, HSE06 single point with band energies (8 atoms, 128 k-points, bands at 1 k-point): 35 s on 16 vCPUs (Intel Xeon).", "Our DFT code, r²SCAN single point with band energies (8 atoms, 6×6×6 k-mesh, bands at 4 k-points): 6 s on 4 vCPUs (Intel Xeon 6975P-C).", "Our DFT code, r²SCAN DFPT Γ-point phonons, permittivity and Born charges with their ground state (8 atoms, 6×6×6 k-mesh, further k-points of its own for the field's response): 1.9 min on 4 vCPUs (AMD EPYC 9R45).", "pydefect, finite-size charge corrections, 8 runs: 2 to 4 s each on 4 vCPUs (AMD EPYC), summing to 20 s.", "Its runs, timed or not, include those on the perfect crystal, and any on an element, but not those behind its hull of competing phases."]}}